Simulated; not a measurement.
{"formula": "K4Ce3VO8", "space_group": "R-3m", "property": "magnetic ground state among collinear orders", "method": {"name": "r²SCAN+U (U = 1 eV on Ce and 1 eV on V)", "program": "dft", "known_error": "On oxides and halides with a U in our tests, it told rightly whether a magnet has a net moment or is an antiferromagnet in 158 of 184, missed measured ordered moments by 0.3 μB on average, and gave an order to 10 of 11 that really have none."}, "notes": ["The moments are spins alone, and a site's is that within a sphere whose radius is about 0.4 of its atom's shortest bond.", "The polarisation is averaged over about 0.1 eV.", "The electrons with a U may settle in several states, and this is the lowest that a search found in this cell. The moment on Ce is the spin alone, without the orbital moment, which opposes the spin and is usually larger."], "caution": "Some of these results are doubtful; see the notes after them.", "values": {"magnetic_order": "ferromagnetic", "kind_of_order_is_decided_in_this_method": false, "net_moment_μB_per_formula_unit": 5.0, "magnetisation_T": 0.22, "site_moments_μB": {"Ce": 0.65, "V": 2.35}, "spin_polarisation_at_fermi_level_percent": 100, "whole_band_gap_of_the_insulating_spin_eV": 4.22, "list_of_orders": [{"order": "spins opposed in none of the V–V pairs at 7.04 Å, all at 7.40 Å and none of the Ce–V pairs at 3.52 Å", "energy_meV_per_magnetic_atom": -0.1}, {"order": "parallel spins", "energy_meV_per_magnetic_atom": 0}, {"order": "spins opposed in none of the V–V pairs at 7.04 Å, all at 7.40 Å and all of the Ce–V pairs at 3.52 Å", "energy_meV_per_magnetic_atom": 2.0}, {"order": "Ce opposed to V (spins opposed in none of the V–V pairs at 7.04 Å, none at 7.40 Å and all of the Ce–V pairs at 3.52 Å)", "energy_meV_per_magnetic_atom": 2.2}]}, "structure": {"cell": {"a": 7.041, "c": 18.551}, "sites": [["K", "3a", 0, 0, 0], ["K", "9e", 0.5, 0, 0], ["Ce", "9d", 0.5, 0, 0.5], ["V", "3b", 0, 0, 0.5], ["O", "6c", 0, 0, 0.2318], ["O", "18h", 0.1646, 0.8354, 0.5625]], "relaxed_in": "r²SCAN+U (U = 1 eV on Ce and 1 eV on V)", "starting_structure": "a calculated one from the Alexandria database"}, "ground_state": {"method": "r²SCAN+U", "program": "dft", "energy_above_hull_meV_per_atom": 86}, "notes_on_the_results": {"notes": ["By their coarse meshes of k-points, the list's energies can be several meV off.", "The lowest calculated mixture of competing phases rests on the fitted energy of V, with which that metal's compounds are usually off by 0.1 eV for each of its atoms, and seldom by over 0.3. Alloys and other metal-rich compounds of V are left out in r²SCAN+U, and one of them might lower the mixture.", "The magnetic order is undecided, since the lowest states are too close to rank with confidence. One of them has opposed spins and no net moment, and the values are for another.", "No state is clearly lower than this one, of those found from 15 collinear starts. The list's distances and energies, per Ce or V atom, are from rougher runs with fewer k-points, on the structure relaxed from parallel spins. With the full k-points, and relaxed only where that promised a gain, the best other state lies 0.1 meV per Ce or V atom lower. That is so slight that parallel spins are shown by convention. The list leaves out further states, from +4.6 up.", "The ground state's Fermi level lies less than 0.1 eV below a gap of about 1.4 eV, with 1 hole between them for every 16 atoms. It is a half-metal, with its gap in the minority spin.", "The crystal comes out as a metal with its U, which suits insulators: a U favours moments, and an order of charges or orbitals that would open a gap can be missed."]}}